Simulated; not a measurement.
{"formula": "TlScGeI6", "space_group": "P312", "property": "relaxed structure and formation energy", "method": {"name": "r²SCAN+rVV10", "program": "our DFT code"}, "notes": ["A learned potential took the relaxation's first steps, and DFT finished it. No distortion of lower symmetry was looked for, except any that an order of spins or orbitals brings, so the crystal may be unstable against one.", "The values with spin–orbit coupling rest on a further run, with no atom moved. All the others leave it out. In our tests on six compounds, our DFT code and VASP differed by 0.01 eV per atom on average in the coupling's effect on the formation energy.", "The hull is built from a list of measured and predicted phases of these elements, in the same method. Most of those were relaxed by a learned potential and then loosely by DFT, which in a few left the potential's cell as it was.", "In our tests the cohesive energies of 22 transition metals missed by 0.4 eV per atom on average, and a compound carries its elements' errors in proportion.", "Without spin–orbit coupling, which lowers free atoms of Tl, Pb, Bi and Po, the cohesive energy is too high.", "Our list of phases has no other structure of this formula, so none was compared.", "The gap of a halide in r²SCAN+rVV10 is typically 25 to 35% too narrow, by our tests.", "With spin–orbit coupling a gap in r²SCAN+rVV10 is usually too narrow, so it needn't be nearer the real one than the gap without."], "structure": {"cell": {"a": 7.559, "c": 7.305}, "sites": [["Tl", "1a", 0, 0, 0], ["Sc", "1d", "1/3", "2/3", 0.5], ["Ge", "1f", "2/3", "1/3", 0.5], ["I", "6l", 0.0088, 0.3728, 0.7308]], "relaxed_in": "r²SCAN+rVV10", "before_relaxation": {"source": "a calculated one from the Alexandria database", "space_group": "P312", "cell": {"a": 7.654, "c": 7.663}, "sites": [["Tl", "1a", 0, 0, 0], ["Sc", "1d", "1/3", "2/3", 0.5], ["Ge", "1f", "2/3", "1/3", 0.5], ["I", "6l", 0.0106, 0.3729, 0.7203]]}}, "values": {"formation_energy_eV_per_atom": -0.871, "energy_above_hull_meV_per_atom": 35, "cohesive_energy_eV_per_atom": 3.02, "band_gap_eV": 2.22, "gap_is_direct": false, "least_direct_gap_eV": 2.34, "density_g_per_cm3": 4.98, "volume_Å3_per_atom": 40.16, "magnetic_order": "none", "formation_energy_with_spin_orbit_eV_per_atom": -0.84, "band_gap_with_spin_orbit_eV": 2.06, "least_direct_gap_with_spin_orbit_eV": 2.19, "dimensions_of_bonding": 3, "is_polar": false, "nearest_neighbours_Å": {"Sc–I": 2.89, "Ge–I": 2.97, "Tl–I": 3.41}, "neighbours": {"Tl": "6 I at 3.41 Å [TlI₆ octahedron]", "Sc": "6 I at 2.89 Å [ScI₆ octahedron, angles 85 to 96°]", "Ge": "6 I at 2.97 Å [GeI₆ octahedron, angles 82 to 96°]", "I": "1 Sc at 2.89 Å, 1 Ge at 2.97 Å (Sc–I–Ge 96°) and 1 Tl at 3.41 Å"}, "lowest_mixture_of_other_formulas": [{"formula": "ScI3", "space_group": "R-3", "share_of_atoms": 0.444, "formation_energy_eV_per_atom": -1.437, "structure_is_by_analogy": true}, {"formula": "Tl4GeI6", "space_group": "P4/mnc", "share_of_atoms": 0.306, "formation_energy_eV_per_atom": -0.622, "structure_is_from": "the Materials Project"}, {"formula": "GeI2", "space_group": "R-3m", "share_of_atoms": 0.25, "formation_energy_eV_per_atom": -0.307, "structure_is_from": "the Materials Project"}], "energy_above_that_mixture_meV_per_atom": 35}, "notes_on_the_results": {"notes": ["Through its 6 I, Tl shares corners with 6 Sc and 6 Ge. Through its 6 I, Sc shares edges with 3 Ge, and corners with 6 Tl. Through its 6 I, Ge shares edges with 3 Sc, and corners with 6 Tl.", "The formation energy is relative to hcp Tl, hcp Sc (ferromagnetic in r²SCAN+rVV10, unlike the real metal; the moments lower that metal by about 40 meV per Sc atom), diamond Ge and solid I₂.", "No moments survive from a start with parallel spins.", "The band gap is indirect, from Γ to a point near k = (0.4, −0.2, 0.4). The least direct gap lies at a point near k = (0, 0, 0.1). Here k is in the reciprocal axes of the conventional cell."], "on_the_method": {"known_error": "On compounds with a large volume per atom in our tests, it missed measured formation enthalpies by 0.06 eV per atom and volumes by 1.7% on average. Its competing phases and elements may have used any of our builds. Put on one zero, their energies agreed within 0.13 meV per atom in nine of ten, but about one magnetic run in fifty ended in another state."}}, "run_times": {"relaxation_and_ground_state": ["The learned potential PET-MAD, first guess at the structure, which DFT may not use (9 atoms): 10 s on 4 vCPUs (AMD EPYC).", "Our DFT code, r²SCAN+rVV10 single point, 2 runs (9 atoms, 3×3×3 k-mesh): 6 s and 28 s (spin-polarised) on 4 vCPUs.", "Our DFT code, r²SCAN+rVV10 relaxation, 2 runs (9 atoms): 8 s (36 k-points, 2 steps) and 17 s (3×3×3 k-mesh, 7 steps) on 4 vCPUs.", "Our DFT code, r²SCAN+rVV10 relaxation (9 atoms, 5×5×5 k-mesh, 2 steps): 11 s on 16 vCPUs (Intel Xeon).", "Our DFT code, r²SCAN+rVV10 single point with band energies, 3 runs (9 atoms, 36 k-points): from 8 s (bands at 6 k-points) to 19 s (bands at 39 k-points) on 4 vCPUs, summing to 40 s.", "Our DFT code, r²SCAN+rVV10+SOC single point with band energies, 2 runs (9 atoms, 3×3×3 k-mesh): 16 s (with a search for the band edges over many further k-points) and 26 s (bands at 12 k-points) on 16 vCPUs (Intel Xeon).", "Together these used 21 vCPU-minutes."]}}